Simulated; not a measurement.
{"formula": "Ti6PtSb", "space_group": "Pm-3", "property": "orbital make-up of the electronic states", "method": {"name": "r²SCAN, with Löwdin's projections of the states", "program": "our DFT code", "known_error": "In our tests on 61 crystals, our DFT code and VASP agreed within 0.05 eV on a centre and 1 point on a share nine times in ten, but another choice of orbitals often changes a share by 10 to 60% of itself, and typically moves a centre by 0.1 eV, or by 0.3 for an early metal's d and 0.7 for a metal's p."}, "notes": ["Our DFT code projects the states on free atoms' orbitals, made orthogonal by Löwdin's method, and our own script averages over energy, so counts and shares are approximate.", "A shell's centre is the mean energy of the middle 80% of its filled states, over all its element's atoms, and its marks are the means around their 10% and 90% points. Its count includes its share of the bonds, so a formally empty shell has one too.", "Energies are from the Fermi level, and states are counted down to −12 eV, or −17 for Ti 3d, Sb 5s and Sb 5p. A shell may have gaps between its marks, so its centre is a mean and needn't be a level. Weight in a distant band can pull a mark far out, and the centre too.", "Densities of states are of both spins, and are converged to about 5%, except beside narrow peaks and in dips. Those at the Fermi level are averaged over about 0.1 eV, so beside a steep edge they take in its tail.", "The rest of the states lies in shells that aren't named, such as most elements' outer s, or in no orbital, as between the atoms. Most metals' empty p shells aren't projected on, so their neighbours' counts and shares take in part of that weight.", "These states are calculated without spin–orbit coupling, which would split Pt 5d and Sb 5p."], "caution": "The crystal's structure or ground state is in some doubt; see the notes after the results.", "structure": {"cell": {"a": 5.109}, "sites": [["Ti", "6f", 0.2396, 0, 0.5], ["Pt", "1a", 0, 0, 0], ["Sb", "1b", 0.5, 0.5, 0.5]], "relaxed_in": "r²SCAN", "starting_structure": "a calculated one from the Open Quantum Materials Database"}, "values": {"filled_shells": {"Ti 3d": {"electrons_per_atom": 3.0, "centre_eV": -1.27, "lower_mark_eV": -4.1, "upper_mark_eV": -0.2}, "Pt 5d": {"electrons_per_atom": 8.8, "centre_eV": -3.94, "lower_mark_eV": -4.5, "upper_mark_eV": -2.8}, "Sb 5s": {"electrons_per_atom": 1.5, "centre_eV": -10.75, "lower_mark_eV": -11.0, "upper_mark_eV": -7.8}, "Sb 5p": {"electrons_per_atom": 3.8, "centre_eV": -4.16, "lower_mark_eV": -5.4, "upper_mark_eV": -2.2}}, "states_at_the_fermi_level_per_eV_per_atom": 0.74, "mean_states_per_eV_per_atom_in_ranges_from_the_fermi_level": {"−1.5 to 0 eV": 1.26, "−0.3 to 0 eV": 1.15, "0 to 0.3 eV": 0.65, "0 to 1.5 eV": 0.94}, "shares_at_the_fermi_level_percent": {"Ti 3d": 88, "Pt 5d": 2, "Sb 5p": 2, "the rest": 9}, "states_at_the_fermi_level_per_eV_per_atom_of_its_element": {"Ti 3d": 0.86, "Pt 5d": 0.11, "Sb 5s": 0.013, "Sb 5p": 0.096}}, "ground_state": {"method": "r²SCAN", "program": "our DFT code", "energy_above_hull_meV_per_atom": 5, "magnetic_order": "antiferromagnetic", "kind_of_order_is_decided_in_this_method": false}, "notes_on_the_results": {"notes": ["Within 1.5 eV of the Fermi level the density of states, per eV and atom and averaged over about 0.1 eV, is highest (1.70) at −0.60 eV. It stays above half of that from −1.28 to −0.03 eV. Within 1.5 eV of the Fermi level it is lowest (0.50) at +1.45 eV.", "The remaining notes are on the crystal's structure and ground state.", "The magnetic order is undecided, since the lowest states are too close to rank with confidence. Only some starts reach its moments, and DFT often gives such a metal moments that the real one lacks, so this one's may not be real."]}, "run_times": {"this_property": ["Our DFT code, r²SCAN single point with density of states (16 atoms, 175 k-points, 1,053-point k-mesh for the density of states, spin-polarised): 66 s on 16 vCPUs (AMD EPYC)."]}}